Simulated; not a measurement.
{"formula": "HgTe", "space_group": "P3_221", "property": "Seebeck coefficient against doping and temperature", "of": {"carriers": "electrons"}, "method": {"name": "Boltzmann equation at a constant relaxation time, on r²SCAN's bands with spin–orbit coupling and without rVV10", "program": "The DFT code and BoltzTraP2 26.3.1", "known_error": "In our tests on 18 doped crystals with gaps under 1 eV in r²SCAN, it missed 76 measured coefficients by 24 μV/K in the median, and nine in ten by under 100. Our checks add no k-points between the lines that a note describes, so a value can occasionally be off by several times what they show, above all where many bands cross near an edge, as in a supercell."}, "notes": ["The undoped values hang on the gap, and the coefficient above all on the assumption that electrons and holes have the same relaxation time. At 300 K they hold only for a perfect crystal, since a real one's defects can outnumber so few carriers.", "Each mass is that of one parabolic band with as many electrons and the same conductivity or Seebeck coefficient. Those are of the electrons alone, and count the undoped crystal's own among them.", "The values without an axis are for grains of all orientations side by side.", "While one sign of carrier conducts, the coefficient depends on how the relaxation time changes with energy, and not on its length. The second set of values has scattering in proportion to the density of states, which in doped crystals missed measurements by more, nearly always falling short, and sometimes had the wrong sign.", "The highest power factor is sought among the dopings of 10¹⁷ to 10²¹ per cm³ that give the coefficient the carriers' own sign, and leave the Fermi level within 0.5 eV of the gap.", "Doping only moves the Fermi level in the static crystal's bands, which is crude at 10²¹ per cm³. Phonon drag and polarons are left out, and whether the crystal can be so doped or so heated isn't calculated.", "The remaining notes are on the crystal's structure and ground state.", "Without spin–orbit coupling, a narrow gap in r²SCAN+rVV10 of a compound of Sb, Te, Hg or Tl can be too wide as well as too narrow."], "caution": "Some of these results are doubtful; see the notes after them.", "structure": {"cell": {"a": 4.558, "c": 10.284}, "sites": [["Hg", "3a", 0.3374, 0, "2/3"], ["Te", "3b", 0.4695, 0, "1/6"]], "relaxed_in": "r²SCAN+rVV10", "starting_structure": "a calculated one from the Materials Project"}, "values": {"net_doping_per_cm3": [1e+18, 1e+19, 1e+20, 1e+21], "seebeck_coefficient_microvolt_per_K": {"300 K": [-431, -254, -119, -40], "600 K": [-564, -376, -197, -76], "900 K": [-365, -426, -255, -108]}, "seebeck_coefficient_with_scattering_by_density_of_states_microvolt_per_K": {"300 K": [-320, null, -61, 16], "600 K": [-445, -256, -109, 1], "900 K": [-361, -323, -156, -22]}, "seebeck_coefficient_by_axis_microvolt_per_K": {"a": {"300 K": [-424, -246, -116, -40], "600 K": [-554, -370, -194, -80], "900 K": [-263, -415, -255, -115]}, "c": {"300 K": [-439, -262, -122, -40], "600 K": [-572, -380, -199, -73], "900 K": [-471, -436, -255, -103]}}, "conductivity_over_relaxation_time_1e18_per_ohm_m_s": {"300 K": [0.092, 0.93, 9.4, 73], "600 K": [0.092, 0.91, 8.9, 68], "900 K": [0.26, 0.86, 8.0, 61]}, "conductivity_over_relaxation_time_by_axis_1e18_per_ohm_m_s": {"a": {"300 K": [0.068, 0.69, 6.5, 48], "600 K": [0.065, 0.63, 6.1, 45], "900 K": [0.2, 0.6, 5.4, 42]}, "c": {"300 K": [0.14, 1.4, 15, 120], "600 K": [0.15, 1.5, 15, 110], "900 K": [0.38, 1.4, 13, 100]}}, "undoped_seebeck_coefficient_microvolt_per_K": {"300 K": -711, "600 K": -414, "900 K": -296}, "undoped_seebeck_coefficient_with_scattering_by_density_of_states_microvolt_per_K": {"300 K": -1049, "600 K": -514, "900 K": -337}, "undoped_seebeck_coefficient_by_axis_microvolt_per_K": {"a": {"300 K": -459, "600 K": -252, "900 K": -166}, "c": {"300 K": -1037, "600 K": -600, "900 K": -443}}, "undoped_conductivity_over_relaxation_time_1e18_per_ohm_m_s": {"300 K": 7.3e-06, "600 K": 0.014, "900 K": 0.22}, "undoped_conductivity_over_relaxation_time_by_axis_1e18_per_ohm_m_s": {"a": {"300 K": 6.2e-06, "600 K": 0.011, "900 K": 0.18}, "c": {"300 K": 9.6e-06, "600 K": 0.019, "900 K": 0.31}}, "undoped_carriers_of_each_sign_per_cm3": {"300 K": 64000000000000.0, "600 K": 1.2e+17, "900 K": 2.1e+18}, "fermi_level_above_the_conduction_band_bottom_eV": {"300 K": [-0.05, 0.02, 0.12, 0.35], "600 K": [-0.18, -0.05, 0.09, 0.33], "900 K": [-0.26, -0.16, 0.03, 0.3]}, "conductivity_mass_in_electron_masses": {"300 K": [0.31, 0.3, 0.3, 0.39], "600 K": [0.31, 0.31, 0.32, 0.42], "900 K": [0.34, 0.34, 0.35, 0.46]}, "seebeck_mass_in_electron_masses": {"300 K": [0.62, 0.7, 0.96, 1.3], "600 K": [0.91, 0.93, 1.0, 1.3], "900 K": [1.1, 1.1, 1.1, 1.3]}, "highest_power_factor_over_relaxation_time_1e10_W_per_m_K2_s": {"300 K": 13, "600 K": 41, "900 K": 74}, "doping_at_that_power_factor_per_cm3": {"300 K": 1e+20, "600 K": 4e+20, "900 K": 6e+20}, "seebeck_coefficient_at_that_power_factor_microvolt_per_K": {"300 K": -113, "600 K": -108, "900 K": -132}, "gap_of_these_bands_eV": 0.65}, "ground_state": {"method": "r²SCAN+rVV10", "program": "dft", "energy_above_hull_meV_per_atom": 9, "magnetic_order": "none"}, "notes_on_the_results": {"notes": ["The undoped crystal's own electrons and holes change the coefficient by 10 μV/K or more up to 10¹⁹ per cm³ at 900 K, and the second set's often at heavier doping and lower temperature too. Those values hang on the gap, and on giving electrons and holes the same relaxation time. r²SCAN usually makes a gap too narrow. HSE06 gives these bands a gap of 0.89 eV.", "The bands have a gap of 0.65 eV, against a gap of 0.70 eV without spin–orbit coupling.", "Within 0.3 eV of their bottom, the conduction bands have minima at Γ (one valley), at M (3 valleys, 0.07 eV higher) and at K (2 valleys, 0.26 eV higher). Valleys with a barrier of under 15 meV between them count as one. Where two bands cross, the interpolation can make the crossing look like a valley.", "The sums count the calculated bands' states within 1.2 eV of the band edges, with BoltzTraP2's limit on the Fermi function's argument (fd._FD_XMAX) set to 60. For the second set, our script finds the mean squared velocity at each energy in bins of 0.005 meV, on up to eight randomly shifted k-meshes.", "BoltzTraP2 interpolated the bands from 920 k-points that symmetry leaves distinct, and misses further points near the edges by about 1 meV. The crystal's lattice planes lie up to 10.3 Å apart, so each k-point near a band edge was put on a line of 12 across the zone, at right angles to those planes. As a check, the sums were repeated with lines of half as many, and with a Fourier series that is smoother from one line to the next, each time with other random shifts. That changes the given tables of Seebeck coefficients and conductivities by 4% or less, with a coefficient's size taken as at least 86 μV/K and at most 500. Any that it changes by over 5%, or doesn't give, is null, as is an axis's coefficient wherever its conductivity is. So is any mass or power factor that rests on one, or itself changes by over 10%, or whose best doping isn't settled.", "The remaining notes are on the crystal's structure and ground state.", "The crystal lies 9 meV per atom above another structure of this formula, a measured one (COD 1537778) in space group F-43m."]}, "run_times": {"this_property": ["r²SCAN single point, 2 runs (6 atoms): 9 s (75 k-points) and 18 s (243 k-points) on 4 vCPUs (Intel Xeon Platinum 8488C).", "r²SCAN single point with band energies, 2 runs (6 atoms, 144 k-points): 12 s (bands at 18 k-points) and 29 s (bands at 113 k-points) on 4 vCPUs.", "r²SCAN+SOC single point with band energies, 3 runs (6 atoms, 144 k-points): from 16 s (bands at 31 k-points) to 40 s (bands at 146 k-points) on 16 vCPUs, summing to 96 s.", "r²SCAN+SOC single point with band energies, 4 runs (6 atoms, 144 k-points): from 21 s (bands at 5 k-points) to 6.2 min (bands at 212 k-points) on 4 vCPUs, summing to 15 min.", "BoltzTraP2, band interpolation and Boltzmann transport, 3 runs (6 atoms, 14 bands): from 29 s to 45 s (both of those: 920 irreducible k-points) on 4 vCPUs (AMD EPYC), summing to 1.9 min.", "BoltzTraP2, band interpolation and search for valleys (6 atoms, 14 bands, 291 irreducible k-points): 12 s on 4 vCPUs (AMD EPYC).", "Together these used 1.7 vCPU-hours."]}}